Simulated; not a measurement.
{"formula": "Sr2ZnIrO6", "space_group": "P-1", "property": "infrared spectrum", "method": {"name": "r²SCAN, from the harmonic vibrations at Γ and the Born charges, with those charges from Berry phases, and with the electronic permittivity in HSE06", "program": "dft", "known_error": "In our tests of r²SCAN on 200 measured infrared and Raman lines of 41 crystals, half of the frequencies were within 1.6% and nine in ten within 7%, soft ones worst, but no intensity was compared with a measurement; none of those tests was on a magnet."}, "notes": ["In our tests HSE06's electronic permittivity was 5% below the measured one in MnO, and 7 to 25% below PBEsol+U's in four oxides.", "By symmetry, the optical modes are 12Ag, seen in Raman spectra alone; and 15Au, seen in infrared spectra alone.", "Only a few kinds of bond are examined in naming a mode's motion, so it may also stretch others.", "The lines are at their harmonic, transverse frequencies. Stability away from Γ wasn't calculated. Intensities are areas, averaged over directions and for a mole of the formula as it's written. A relative one has the largest as 100, and is null where symmetry forbids the line. Only the main shares of the kinetic energy are given.", "The values leave out spin–orbit coupling.", "The remaining notes are on the crystal's structure and ground state.", "The magnetic orders were compared without spin–orbit coupling, which is strong on Ir, and can change which is lowest.", "r²SCAN can choose the wrong magnetic order, or give one to a crystal that really has none."], "caution": "Some of these results are doubtful; see the notes after them.", "values": {"infrared_active_lines": 15, "strongest_line_cm-1": 618, "its_intensity_km_per_mol": 1678, "total_intensity_km_per_mol": 10154, "highest_polar_longitudinal_frequency_cm-1": 741, "lines": [{"frequency_cm-1": 52, "symmetry": "Ag", "relative_intensity": null, "raman_active": true, "kinetic_energy": "O 94%"}, {"frequency_cm-1": 56, "symmetry": "Ag", "relative_intensity": null, "raman_active": true, "kinetic_energy": "O 94%"}, {"frequency_cm-1": 129, "symmetry": "Au", "relative_intensity": 16, "raman_active": false, "kinetic_energy": "Sr 66%, Ir 21%"}, {"frequency_cm-1": 131, "symmetry": "Au", "relative_intensity": 14, "raman_active": false, "kinetic_energy": "Sr 66%, Ir 21%"}, {"frequency_cm-1": 133, "symmetry": "Ag", "relative_intensity": null, "raman_active": true, "kinetic_energy": "Sr 97%"}, {"frequency_cm-1": 140, "symmetry": "Ag", "relative_intensity": null, "raman_active": true, "kinetic_energy": "Sr 94%"}, {"frequency_cm-1": 150, "symmetry": "Ag", "relative_intensity": null, "raman_active": true, "kinetic_energy": "Sr 94%"}, {"frequency_cm-1": 152, "symmetry": "Au", "relative_intensity": 4, "raman_active": false, "kinetic_energy": "Sr 64%, Ir 19%"}, {"frequency_cm-1": 173, "symmetry": "Au", "relative_intensity": 41, "raman_active": false, "kinetic_energy": "Zn 74%, O 19%"}, {"frequency_cm-1": 182, "symmetry": "Au", "relative_intensity": 37, "raman_active": false, "kinetic_energy": "Zn 75%, O 20%"}, {"frequency_cm-1": 185, "symmetry": "Au", "relative_intensity": 39, "raman_active": false, "kinetic_energy": "Zn 73%, O 18%"}, {"frequency_cm-1": 196, "symmetry": "Ag", "relative_intensity": null, "raman_active": true, "kinetic_energy": "O 96%"}, {"frequency_cm-1": 253, "symmetry": "Au", "relative_intensity": 0, "raman_active": false, "kinetic_energy": "O 95%"}, {"frequency_cm-1": 264, "symmetry": "Au", "relative_intensity": 0, "raman_active": false, "kinetic_energy": "O 93%"}, {"frequency_cm-1": 294, "symmetry": "Au", "relative_intensity": 3, "raman_active": false, "kinetic_energy": "O 92%"}, {"frequency_cm-1": 320, "symmetry": "Au", "relative_intensity": 47, "raman_active": false, "kinetic_energy": "O 67%, Ir 29%"}, {"frequency_cm-1": 325, "symmetry": "Au", "relative_intensity": 50, "raman_active": false, "kinetic_energy": "O 65%, Ir 29%"}, {"frequency_cm-1": 340, "symmetry": "Au", "relative_intensity": 61, "raman_active": false, "kinetic_energy": "O 71%, Ir 24%"}, {"frequency_cm-1": 381, "symmetry": "Ag", "relative_intensity": null, "raman_active": true, "kinetic_energy": "O 100%"}, {"frequency_cm-1": 385, "symmetry": "Ag", "relative_intensity": null, "raman_active": true, "kinetic_energy": "O 100%"}, {"frequency_cm-1": 402, "symmetry": "Ag", "relative_intensity": null, "raman_active": true, "kinetic_energy": "O 100%"}, {"frequency_cm-1": 545, "symmetry": "Ag", "relative_intensity": null, "raman_active": true, "kinetic_energy": "O 100%", "motion": "stretches Ir–O and Zn–O"}, {"frequency_cm-1": 546, "symmetry": "Ag", "relative_intensity": null, "raman_active": true, "kinetic_energy": "O 100%", "motion": "stretches Ir–O and Zn–O"}, {"frequency_cm-1": 610, "symmetry": "Au", "relative_intensity": 99, "raman_active": false, "kinetic_energy": "O 93%", "motion": "stretches Ir–O and Zn–O"}, {"frequency_cm-1": 618, "symmetry": "Au", "relative_intensity": 100, "raman_active": false, "kinetic_energy": "O 94%", "motion": "stretches Ir–O and Zn–O"}, {"frequency_cm-1": 622, "symmetry": "Au", "relative_intensity": 95, "raman_active": false, "kinetic_energy": "O 94%", "motion": "stretches Ir–O and Zn–O"}, {"frequency_cm-1": 761, "symmetry": "Ag", "relative_intensity": null, "raman_active": true, "kinetic_energy": "O 100%", "motion": "stretches Ir–O and Zn–O"}]}, "structure": {"cell": {"a": 5.549, "b": 5.554, "c": 5.59, "alpha": 60.51, "beta": 60.4, "gamma": 89.93}, "sites": [["Sr", "2i", 0.2484, 0.7484, 0.5006], ["Zn", "1a", 0, 0, 0], ["Ir", "1e", 0.5, 0.5, 0], ["O", "2i", 0.2172, 0.3005, 0.9987], ["O", "2i", 0.2474, 0.2741, 0.481], ["O", "2i", 0.3113, 0.7948, 0.9765]], "relaxed_in": "r²SCAN", "starting_structure": "a calculated one from the Alexandria database"}, "ground_state": {"method": "r²SCAN", "program": "dft", "energy_above_hull_meV_per_atom": 0, "magnetic_order": "antiferromagnetic"}, "notes_on_the_results": {"notes": ["The second strongest line, at 610 cm⁻¹, is 99% as strong as the strongest, so a small error could make them change places.", "The Born charges, as means over directions and each element's atoms, are 2.54 for Sr, 3.58 for Zn, 6.57 for Ir and −2.54 for O. A line's dipole needn't follow from the mean Born charges, since their principal values run from −4.16 to −1.67 for O.", "The remaining notes are on the crystal's structure and ground state.", "The crystal's relaxation began in space group C2/m with 10 atoms in the primitive cell, and didn't keep that symmetry.", "Without a U, the gap in r²SCAN of a compound with moments on an open d shell can be several times too narrow."]}, "run_times": {"this_property": ["r²SCAN finite-difference Γ-point phonons with their ground state (20 atoms, 96 k-points, spin-polarised): 11 min on 16 vCPUs (Intel Xeon).", "r²SCAN single point with Berry-phase polarisation, 31 runs (20 atoms, 245 k-points, spin-polarised): 9 s to 2.5 min each on 16 vCPUs, summing to 35 min.", "HSE06 single point (20 atoms, 36 k-points, spin-polarised): 52 s on 16 vCPUs (Intel Xeon).", "HSE06 DFPT permittivity and Born charges with their ground state (20 atoms, 36 k-points, further k-points of its own for the field's response, spin-polarised): 14 min on 32 vCPUs (Intel Xeon).", "Together these used 20 vCPU-hours."]}}